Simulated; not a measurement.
{"formula": "Yb", "space_group": "Fm-3m", "property": "the elastic constants, and the bulk, shear and Young's moduli, in a hybrid", "method": {"name": "small strains in a hybrid, starting from the crystal as relaxed in B3LYP", "program": "dft", "run_in": "B3LYP", "in_general": "The crystal is strained slightly along each independent direction, in the hybrid that relaxed it and its own magnetic order. Each cell's atoms are relaxed on a coarse k-mesh, and r²SCAN's change of stress on a fine one corrects for that, except in a magnetic or correlated insulator, or where a strain nearly closes r²SCAN's gap. The moduli are Hill's means at 0 K. The DFT code relaxes the crystal and each strained cell's atoms, and gives the stresses. Our own scripts combine them and fit the constants."}, "caution": "Some of these results are doubtful; see the notes after them.", "structure": {"cell": {"a": 5.515}, "sites": [["Yb", "4a", 0, 0, 0]], "relaxed_in": "B3LYP", "starting_structure": "a measured one from the Crystallography Open Database"}, "values": {"bulk_modulus_in_GPa": null, "shear_modulus_in_GPa": null, "Young's_modulus_in_GPa": null}, "notes_on_the_results": {"notes": ["There are no reliable elastic constants in B3LYP. The stiffness against some strain depends too strongly on the k-mesh. With 1,331 k-points on the coarse mesh in place of 1,024, the bulk and shear moduli are 11.8 and 9.3 GPa, and single strains' stiffnesses move by up to 107%.", "A linear fit to the stresses all the same gives, in GPa, C₁₁ = 14.0, C₁₂ = 9.9, C₄₄ = 8.3 (atoms relaxed under strains of about 2%). Hill's mean of those gives a bulk modulus of 11.2 GPa and a shear modulus of 4.8 GPa. These numbers may be far off, and don't count as results."]}, "run_times": {"this_calculation": ["r²SCAN relaxation in a fixed cell for the elastic constants (1 atom, 21×21×21 k-mesh, 1 step): 16 s on 4 vCPUs (Intel Xeon).", "r²SCAN relaxation in a fixed cell for the elastic constants, 2 runs (1 atom, 21×21×21 k-mesh, 1 step): 16 to 25 s each on 16 vCPUs.", "B3LYP relaxation in a fixed cell for the elastic constants, 2 runs (1 atom, 1,024 k-points, 1 step): 40 to 68 s each on 16 vCPUs.", "r²SCAN single point for the elastic constants, 6 runs (1 atom): from 10 s (11×11×11 k-mesh) to 39 s (21×21×21 k-mesh) on 4 vCPUs (Intel Xeon), summing to 2.0 min.", "B3LYP single point for the elastic constants, 2 runs (1 atom, 11×11×11 k-mesh): 39 to 45 s each on 16 vCPUs (AMD EPYC).", "Together these used 71 vCPU-minutes."]}}